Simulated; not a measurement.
{"formula": "CaMn3Sn4O12", "space_group": "Im-3", "property": "dielectric response", "method": {"name": "r²SCAN+U (U = 1.7 eV on Mn) finite displacements for the vibrations and the Born charges, by forces and Berry phases, and HSE06 perturbation theory for the electronic permittivity, at 0 K, in its magnetic order and averaged over that order's domains", "program": "dft", "known_error": "In our tests of this method on magnetic insulators in which HSE06 gave a value, most of them with a U, the electronic permittivity was typically 5% from the measured one (12 crystals, whose mean errors reached 10%), and the static one typically 7% (15, many measured at room temperature, whose mean errors reached 21%)."}, "notes": ["Perturbation theory here doesn't take r²SCAN with spin, so the electronic permittivity is HSE06's, on the same structure.", "The indices and the reflectance, at normal incidence, hold well below the gap and above the vibrations, and the polarisability is by Clausius and Mossotti's relation.", "Tensors have x along a and y in the plane of a and b, and a Born tensor is that of the atom at its site's listed position, with a row for each direction of the field.", "The listed frequencies are harmonic, at Γ and transverse, with each degenerate set given once, and a negative one is imaginary. Stability away from Γ wasn't calculated.", "The values leave out spin–orbit coupling.", "The remaining notes are on the crystal's structure and ground state.", "In our tests on oxides of divalent Mn or Ni, the gap in r²SCAN with a U was mostly too narrow, by up to 1.8 eV.", "r²SCAN+U can choose the wrong magnetic order, or give one to a crystal that really has none."], "caution": "Some of these results are doubtful; see the notes after them.", "values": {"static_permittivity": null, "electronic_permittivity": 4.06, "ionic_permittivity": null, "refractive_index": 2.01, "principal_refractive_indices": [2.014, 2.014, 2.014], "birefringence": 0.0, "reflectance_below_the_gap": 0.113, "electronic_polarisability_Å3_per_formula_unit": 28.7, "static_permittivity_tensor": null, "electronic_permittivity_tensor": [[4.06, 0, 0], [0, 4.06, 0], [0, 0, 4.06]], "born_charges_e": [{"site": "Ca", "mean": 2.58}, {"site": "Mn", "mean": 2.49, "tensor": [[2.72, 0, 0], [0, 1.93, 0], [0, 0, 2.82]]}, {"site": "Sn", "mean": 4.21, "tensor": [[4.21, 0.18, -0.22], [-0.22, 4.21, 0.18], [0.18, -0.22, 4.21]]}, {"site": "O", "mean": -2.24, "tensor": [[-2.88, 0, 0], [0, -1.93, 0.12], [0, 0.19, -1.92]]}], "infrared_active_frequencies_cm-1": [-65, 41, 149, 156, 205, 235, 309, 336, 452, 456, 642], "permittivity_that_each_adds": null, "other_optical_frequencies_cm-1": [142, 152, 168, 188, 365, 366, 448, 519, 529, 613, 616, 711], "highest_polar_longitudinal_frequency_cm-1": 730}, "structure": {"cell": {"a": 7.808}, "sites": [["Ca", "2a", 0, 0, 0], ["Mn", "6b", 0, 0.5, 0.5], ["Sn", "8c", 0.25, 0.25, 0.25], ["O", "24g", 0, 0.1836, 0.2998]], "relaxed_in": "r²SCAN+U (U = 1.7 eV on Mn)", "starting_structure": "a calculated one from the Open Quantum Materials Database"}, "ground_state": {"method": "r²SCAN+U", "program": "dft", "energy_above_hull_meV_per_atom": 49, "magnetic_order": "antiferromagnetic"}, "notes_on_the_results": {"notes": ["The static permittivity is too unsure to count as a result. A vibration at Γ is imaginary, at 65i cm⁻¹, so in r²SCAN+U the crystal would distort, unless zero-point motion or heat holds it. The ions' response holds only at a minimum. Moving the atoms along the vibration at 65i cm⁻¹ would lower the space group to Imm2 or R3, or further, depending on how its components are combined. From the electrons and the real vibrations alone, the static permittivity would be 52.1. That leaves out a polar vibration that came out imaginary or at zero, so a real crystal's value may be far higher for a field along that vibration's dipole.", "The lowest optical vibration's kinetic energy is 70% Mn and 21% O, and the highest one's 100% O.", "Where the gap without exact exchange is narrow or closed, as it is here, HSE06's electronic permittivity can be far off.", "The structure's symmetry forbids piezoelectricity.", "For comparison, the crystal was relaxed again and calculated wholly in PBEsol, with a U of 3.9 eV on Mn. Its volume there is 0.4% larger. Its gap on the k-mesh is then 0.61 eV. That gives a mean electronic permittivity of 4.87 and no firm static one, with the lowest vibration at 77i cm⁻¹. That relaxation, and any run in PBEsol with phonons or Berry phases, count in this record's times, but not in its values."]}, "run_times": {"this_property": ["r²SCAN+U finite-difference Γ-point phonons with their ground state (40 atoms, 54 k-points, spin-polarised): 14 min on 16 vCPUs (AMD EPYC).", "r²SCAN+U single point with Berry-phase polarisation, 24 runs (40 atoms, 5×5×5 k-mesh, spin-polarised): 28 s to 2.5 min each on 16 vCPUs (AMD EPYC), summing to 41 min.", "HSE06 single point (40 atoms, 3×3×3 k-mesh, spin-polarised): 68 s on 16 vCPUs (AMD EPYC).", "HSE06 DFPT permittivity and Born charges with their ground state (40 atoms, 3×3×3 k-mesh, further k-points of its own for the field's response, spin-polarised): 12 min on 32 vCPUs (AMD EPYC).", "PBEsol+U single point (40 atoms, 3×3×3 k-mesh, spin-polarised): 25 s on 4 vCPUs (AMD EPYC).", "PBEsol+U single point, 2 runs (40 atoms, spin-polarised): 29 s (5×5×5 k-mesh) and 44 s (128 k-points) on 16 vCPUs (AMD EPYC).", "PBEsol+U relaxation (40 atoms, 54 k-points, spin-polarised, 5 steps): 30 s on 16 vCPUs (AMD EPYC).", "PBEsol+U single point with band energies, 2 runs (40 atoms, 5×5×5 k-mesh, spin-polarised): 56 s (bands at 35 k-points) and 61 s (bands at 84 k-points) on 16 vCPUs (AMD EPYC).", "PBEsol+U DFPT Γ-point phonons, permittivity and Born charges with their ground state (40 atoms, 5×5×5 k-mesh, further k-points of its own for the field's response, spin-polarised): 46 min on 16 vCPUs (AMD EPYC).", "Together these used 35 vCPU-hours."]}}